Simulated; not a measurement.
{"formula": "Ba2IrInN", "space_group": "P4/mmm", "property": "electric field gradients and quadrupole couplings", "method": {"name": "r²SCAN+rVV10", "program": "dft", "known_error": "These runs use the DFT code's usual PAW data, as the ground state did."}, "notes": ["The gradients are for atoms at rest. Vzz is the tensor's principal value of largest size. A coupling is the size of eQVzz/h, for the isotope's tabulated quadrupole moment Q (Stone, IAEA, INDC(NDS)-0833, 2021).", "Spin–orbit coupling is left out, which can move the gradients at and beside Ir and In. In our tests it moved some heavy elements' by next to nothing, and Bi's in Bi₂Se₃ by over half."], "caution": "Some of these results are doubtful; see the notes after them.", "values": {"sites": {"Ba": {"Vzz_1e21_V_per_m2": -17.3, "asymmetry": 0.33, "isotope": "137Ba", "quadrupole_coupling_size_MHz": 98.6, "highest_NQR_line_MHz": 50.2}, "Ir": {"Vzz_1e21_V_per_m2": -58.6, "asymmetry": 0.0, "Vzz_axis": "along c (towards a neighbouring N)", "isotope": "191Ir", "quadrupole_coupling_size_MHz": 1157, "highest_NQR_line_MHz": 579}, "In": {"Vzz_1e21_V_per_m2": 1.3, "asymmetry": 0.65, "isotope": "115In", "quadrupole_coupling_size_MHz": 24.2, "highest_NQR_line_MHz": 3.89}, "N": {"Vzz_1e21_V_per_m2": -5.31, "asymmetry": 0.03, "isotope": "14N", "quadrupole_coupling_size_MHz": 2.62, "highest_NQR_line_MHz": 1.99}}}, "structure": {"cell": {"a": 5.949, "c": 3.749}, "sites": [["Ba", "2e", 0, 0.5, 0.5], ["Ir", "1a", 0, 0, 0], ["In", "1c", 0.5, 0.5, 0], ["N", "1b", 0, 0, 0.5]], "relaxed_in": "r²SCAN+rVV10", "starting_structure": "a calculated one from the Alexandria database"}, "ground_state": {"method": "r²SCAN+rVV10", "program": "dft", "energy_above_hull_meV_per_atom": 99, "magnetic_order": "antiferromagnetic", "kind_of_order_is_decided_in_this_method": false}, "notes_on_the_results": {"notes": ["By Löwdin's projections in the DFT code, Ir's d orbitals hold 7.71 electrons, and dxy + dx²−y² − (dxz + dyz)/2 − dz² is +0.94, with z along the axis of Vzz. These counts move charge from anions to cations, so they compare only between sites with like neighbours, and to about 0.03 electron. A positive imbalance makes Vzz more positive, but uneven p orbitals, which aren't counted, often outweigh it.", "The gradient at Ir is less sure than the known error says.", "At Ba, In and N, a coarser mesh of k-points may change the gradient by up to a quarter, or by 0.04 × 10²¹ V/m² where it is small.", "The gradients are those of the magnetic state, whose order, uneven filling of the orbitals or slight distortion can give a site a gradient or an asymmetry that the structure's symmetry forbids. Where it makes a site's atoms differ, the largest is given. Vzz runs from −17.3 to −16.5 at Ba. An NQR line leaves out the hyperfine field of that order, which would split it.", "The remaining notes are on the crystal's structure and ground state.", "The magnetic order is undecided, since the lowest states are too close to rank with confidence. Only some starts reach its moments, and DFT often gives such a metal moments that the real one lacks, so this one's may not be real."]}, "run_times": {"this_property": ["r²SCAN+rVV10 single point with electric field gradients, 3 runs (10 atoms, 1,440 k-points, spin-polarised): 88 s to 2.9 min each on 16 vCPUs (Intel Xeon), summing to 6.4 min.", "r²SCAN+rVV10 search for the lowest filling of the orbitals with electric field gradients (10 atoms, 1,440 k-points, spin-polarised): 6.5 min on 16 vCPUs (Intel Xeon).", "r²SCAN+rVV10 single point with electric field gradients on a coarser k-mesh as a check (10 atoms, 704 k-points, spin-polarised): 3.4 min on 16 vCPUs (Intel Xeon).", "r²SCAN+rVV10 single point, 2 runs (10 atoms, 360 k-points, spin-polarised): 53 to 67 s each on 16 vCPUs (AMD EPYC).", "Together these used 4.9 vCPU-hours."]}}